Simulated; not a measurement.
{"material": "amorphous SiO₂/largely crystalline HfO₂ with an oxide layer of 75% Ta and 25% Dy", "family": "dipole layers between amorphous silica and largely crystalline hafnia", "design": {"dopant": "Dy", "codopant": "Ta", "share": 75}, "added_cations_1e14_per_cm2": {"Dy": 1.81, "Ta": 5.44}, "method": "Learned potentials made this structure. NEP89 quenched the two films, and PET-MAD relaxed them, and then, with every mass set to 25 u, melted the middle of the stack at 5000 K, held it at 3200 K for 4.5 ps, cooled it to 1400 K in 9 ps and then to 100 K, and relaxed it. r²SCAN in our DFT code at 500 eV (PAW, Γ point, dipole correction) then relaxed it for up to 12 steps, towards 0.12 eV/Å. Atoms tagged 0 stayed where the potentials put them, and those tagged 2 moved as one body. The undoped stacks' and crystalline oxides' values were calculated beforehand in our DFT code, with the same PAW files. A threshold shift is the vacuum step of a blank, which is the same stack with a layer of HfO₂, less this stack's. The learned potential is poor for open 4f shells, so it melted Y in place of Dy, and only the DFT relaxation tells the two apart. There Dy is trivalent, with its 4f electrons held in the core, so their levels are left out of the gap.", "check_against_measurements": "This method missed its check: for six elements, differences between mean shifts were 0.32 V off, where 0.25 was allowed and predicting no change gives 0.44. That supports a large change's direction, and not its size. The other quantities are unchecked. Measured with Dy alone, in other stacks: about −0.25 V from a 1 nm cap, of which an unknown share reached the interface (Van Elshocht et al., Journal of Vacuum Science and Technology B 27, 209, 2009).", "limits": "There is no silicon channel, gate metal or fixed charge, and the layer was put at the interface by hand. The potentials have no explicit long-range electrostatics. PET-MAD's energies favour large dipoles more than r²SCAN's do, so it probably exaggerates differences between layers. The slab's free faces can set its gap. The melt's height is fixed by an assumed volume for each oxide, which the added thickness mostly repeats.", "note": "This is one small glass. Its step scatters from glass to glass by 0.6 to 1.2 V, depending on the layer, so only the mean of many is a prediction. A state's shares are as our DFT code divides it among the atoms, and another division would give other shares.", "caution": "Some of these results are doubtful; see the notes after them.", "zero_of_the_shifts": "The blank only adds HfO₂ to HfO₂, which should shift nothing, yet its vacuum step lies 0.26 ± 0.05 V from that of the stack with no layer, for an unknown cause. So the zero of these shifts is unsure by about that much, and those from the blank were mostly more negative than the measured ones. This layer's mean shift is negative from the blank and positive from the stack with no layer, so the calculation doesn't show which way it moves a threshold.", "threshold_shift_of_all_cells_V": {"mean": -0.129, "standard_error": 0.079, "cells": 127, "mean_from_the_stack_with_no_layer": 0.136}, "r2SCAN": {"vacuum_step_hafnia_less_silica_eV": -1.808, "slab_gap_eV": 3.881, "highest_filled_state_shares": {"O": 0.95, "Si": 0.05, "Hf": 0.0, "Dy": 0.0, "Ta": 0.0}, "lowest_empty_state_shares": {"O": 0.33, "Si": 0.0, "Hf": 0.04, "Dy": 0.0, "Ta": 0.63}, "threshold_shift_V": 1.011, "largest_force_left_eV_per_angstrom": 0.076, "dopants": {"Dy": {"effective_coordination_number": 5.19, "oxygen_bond_angstrom": 2.23, "share_of_its_oxygens_on_Si": 0.09, "share_of_its_oxygens_on_Hf": 0.55}, "Ta": {"effective_coordination_number": 4.8, "oxygen_bond_angstrom": 1.932, "share_of_its_oxygens_on_Si": 0.21, "share_of_its_oxygens_on_Hf": 0.5}}, "Si_O_Si_bridges": 44, "oxygens_on_one_Si": 8, "O_O_bonds": 0}, "structure_from_the_learned_potentials": {"cell_angstrom": [10.5, 10.5, 30.0], "elements": "O Si O O Si O O O Si O O O Si Si O O Si O O Si Si Si O O O O O O O Si Si O O Si O Si Si O Si O O O O O O O Si O O Si O Si O Si O Si O O O Si O O O Si O O Si Si O O O O O O Hf O O Hf O Hf O Hf O O Hf O O O O O O Hf O O Hf Hf O O Hf O Hf O O O O O O Hf Hf Hf O Hf O Hf Hf O Hf O O O O Hf O O O Hf Hf O O Hf O O O Hf O O Hf O O O Hf O O O O O O Dy O Dy O Ta O O O Ta Ta O O Ta O O Ta O O Ta O O O O", "tags": "11101001111001111000000001101101110011010000100011111010011010010000101122212222121121212211212111112211211111222112112211221221122212111222122111111111111111111111111111", "positions_angstrom": [[10.18, 6.074, 12.286], [3.742, 9.409, 13.969], [5.998, 6.207, 9.341], [5.727, 4.44, 7.526], [4.185, 9.577, 10.927], [9.86, 3.636, 6.127], [4.069, 10.345, 7.865], [8.325, 8.35, 11.147], [1.212, 3.292, 11.055], [6.768, 3.806, 9.825], [3.462, 9.291, 12.377], [3.89, 1.062, 5.523], [5.192, 7.603, 6.311], [5.81, 1.408, 11.216], [0.998, 4.515, 9.985], [3.268, 5.735, 9.338], [1.644, 5.901, 9.443], [2.062, 2.992, 5.875], [9.553, 6.292, 6.285], [6.739, 4.906, 8.684], [4.602, 10.347, 6.32], [10.162, 10.208, 6.752], [0.714, 2.523, 8.063], [4.682, 3.587, 5.438], [3.867, 2.398, 7.781], [4.766, 0.115, 14.437], [2.777, 3.303, 11.381], [0.279, 1.008, 5.955], [8.847, 2.2, 9.246], [8.713, 8.862, 9.597], [3.622, 2.554, 6.162], [1.423, 7.033, 10.586], [4.972, 2.365, 12.229], [9.512, 9.373, 11.881], [6.201, 0.14, 6.487], [4.479, 6.776, 9.154], [0.921, 7.086, 12.128], [0.664, 1.88, 10.462], [4.22, 1.172, 8.807], [3.777, 4.589, 13.53], [7.399, 4.626, 5.55], [4.439, 8.884, 5.613], [8.222, 4.952, 7.998], [5.248, 6.187, 5.516], [5.522, 1.647, 9.607], [1.017, 6.368, 7.992], [5.783, 4.693, 5.934], [9.318, 7.638, 8.62], [8.522, 4.661, 13.575], [9.616, 4.592, 12.388], [3.453, 0.33, 10.102], [3.626, 3.141, 12.764], [1.378, 2.091, 16.186], [8.778, 4.847, 6.451], [5.6, 10.299, 11.408], [7.301, 9.563, 6.99], [8.658, 9.953, 6.211], [0.393, 3.563, 12.476], [0.307, 8.53, 12.404], [10.303, 7.266, 7.376], [7.367, 1.836, 11.404], [10.142, 0.188, 8.307], [4.367, 7.405, 7.681], [7.992, 2.937, 10.393], [7.586, 9.566, 8.593], [0.325, 8.695, 6.722], [10.347, 1.604, 9.074], [0.586, 2.57, 6.447], [8.874, 4.085, 11.076], [6.732, 8.081, 6.588], [9.747, 9.951, 10.359], [4.336, 8.126, 10.162], [8.71, 9.374, 22.547], [5.211, 6.651, 22.746], [1.712, 8.125, 24.132], [5.643, 4.762, 18.584], [3.453, 1.73, 24.556], [10.458, 0.289, 23.026], [5.204, 4.122, 22.55], [10.458, 5.538, 23.033], [6.911, 5.272, 20.893], [5.213, 8.125, 24.137], [2.093, 2.299, 19.454], [10.452, 10.389, 20.912], [6.959, 0.287, 23.033], [10.476, 7.907, 20.536], [6.957, 1.727, 24.561], [6.935, 10.428, 20.971], [10.461, 9.42, 24.499], [1.709, 6.651, 22.744], [3.411, 7.917, 20.351], [8.824, 3.969, 20.483], [1.707, 1.401, 22.74], [10.383, 2.791, 20.654], [8.705, 2.874, 24.137], [1.716, 8.99, 20.417], [3.406, 10.499, 20.856], [1.153, 4.843, 18.502], [8.708, 9.128, 20.39], [1.983, 4.776, 15.66], [1.705, 2.873, 24.133], [6.964, 9.421, 24.509], [7.187, 4.054, 16.341], [7.983, 1.205, 14.916], [3.46, 6.981, 24.556], [4.939, 2.127, 19.762], [5.199, 2.377, 15.275], [6.774, 1.037, 19.266], [1.614, 3.993, 20.35], [3.258, 1.451, 15.516], [10.457, 1.726, 24.557], [3.459, 5.538, 23.031], [8.71, 6.652, 22.745], [3.5, 0.995, 18.829], [5.217, 3.899, 16.75], [8.708, 1.404, 22.744], [10.374, 6.541, 18.972], [1.744, 10.228, 18.786], [3.463, 9.423, 24.508], [10.462, 6.979, 24.56], [8.671, 7.72, 18.785], [7.054, 6.466, 19.111], [5.216, 9.372, 22.551], [5.209, 1.4, 22.747], [3.485, 4.759, 20.768], [8.712, 8.125, 24.134], [6.958, 5.536, 23.034], [8.672, 5.237, 18.943], [7.304, 2.754, 20.174], [3.458, 0.287, 23.03], [6.948, 4.169, 24.511], [1.715, 9.372, 22.546], [2.324, 7.502, 15.889], [5.205, 2.875, 24.136], [1.231, 7.884, 18.259], [9.809, 3.364, 15.333], [5.023, 9.026, 20.537], [8.699, 4.124, 22.553], [6.962, 6.977, 24.562], [1.705, 4.122, 22.55], [5.313, 3.942, 20.417], [10.45, 4.169, 24.507], [3.454, 4.172, 24.508], [5.212, 10.179, 18.935], [6.769, 7.934, 20.444], [0.261, 9.934, 16.297], [5.903, 7.352, 17.671], [0.071, 1.189, 19.128], [8.584, 0.096, 19.0], [10.146, 0.997, 14.721], [2.778, 2.164, 13.738], [5.938, 7.536, 15.844], [7.447, 6.598, 15.325], [0.026, 5.368, 20.824], [2.405, 9.943, 14.76], [6.376, 0.776, 15.555], [2.99, 6.0, 14.757], [3.332, 10.42, 16.993], [9.901, 2.883, 17.954], [8.549, 4.892, 15.458], [9.359, 10.472, 13.015], [2.039, 6.69, 13.238], [0.56, 3.76, 16.805], [9.924, 5.546, 16.59], [4.456, 7.974, 14.508], [1.808, 9.107, 16.82], [3.795, 2.547, 17.31], [6.515, 1.416, 17.298], [6.522, 9.322, 15.841], [4.705, 5.696, 15.855]]}, "structure_after_r2SCAN": {"cell_angstrom": [10.5, 10.5, 30.0], "elements": "O Si O O Si O O O Si O O O Si Si O O Si O O Si Si Si O O O O O O O Si Si O O Si O Si Si O Si O O O O O O O Si O O Si O Si O Si O Si O O O Si O O O Si O O Si Si O O O O O O Hf O O Hf O Hf O Hf O O Hf O O O O O O Hf O O Hf Hf O O Hf O Hf O O O O O O Hf Hf Hf O Hf O Hf Hf O Hf O O O O Hf O O O Hf Hf O O Hf O O O Hf O O Hf O O O Hf O O O O O O Dy O Dy O Ta O O O Ta Ta O O Ta O O Ta O O Ta O O O O", "tags": "11101001111001111000000001101101110011010000100011111010011010010000101122212222121121212211212111112211211111222112112211221221122212111222122111111111111111111111111111", "positions_angstrom": [[9.987, 6.026, 12.114], [3.538, 8.954, 13.878], [5.997, 6.199, 9.346], [5.727, 4.44, 7.526], [4.132, 9.522, 10.903], [9.86, 3.636, 6.127], [4.069, 10.345, 7.865], [8.244, 8.31, 11.093], [1.222, 3.264, 11.021], [6.771, 3.792, 9.823], [3.355, 9.066, 12.278], [3.89, 1.062, 5.523], [5.192, 7.603, 6.311], [5.822, 1.283, 11.19], [1.041, 4.481, 9.95], [3.274, 5.724, 9.328], [1.655, 5.886, 9.425], [2.062, 2.992, 5.875], [9.553, 6.292, 6.285], [6.739, 4.906, 8.684], [4.602, 10.347, 6.32], [10.162, 10.208, 6.752], [0.714, 2.523, 8.063], [4.682, 3.587, 5.438], [3.867, 2.398, 7.781], [4.56, -0.362, 14.387], [2.791, 3.101, 11.283], [0.279, 1.008, 5.955], [8.812, 2.139, 9.16], [8.7, 8.833, 9.573], [3.622, 2.554, 6.162], [1.394, 6.992, 10.582], [4.989, 2.214, 12.219], [9.463, 9.24, 11.836], [6.201, 0.14, 6.487], [4.479, 6.776, 9.154], [0.802, 6.957, 12.089], [0.596, 1.864, 10.482], [4.22, 1.172, 8.807], [3.66, 4.275, 13.478], [7.399, 4.626, 5.55], [4.439, 8.884, 5.613], [8.222, 4.952, 7.998], [5.248, 6.187, 5.516], [5.549, 1.577, 9.59], [1.017, 6.368, 7.992], [5.783, 4.693, 5.934], [9.318, 7.638, 8.62], [8.512, 4.493, 13.522], [9.601, 4.501, 12.33], [3.443, 0.318, 10.106], [3.568, 2.848, 12.688], [1.183, 1.605, 15.954], [8.778, 4.847, 6.451], [5.554, 10.194, 11.416], [7.301, 9.563, 6.99], [8.658, 9.953, 6.211], [0.484, 3.633, 12.454], [0.224, 8.402, 12.45], [10.303, 7.266, 7.376], [7.372, 1.724, 11.346], [10.142, 0.188, 8.307], [4.367, 7.405, 7.681], [7.962, 2.84, 10.329], [7.586, 9.566, 8.593], [0.325, 8.695, 6.722], [10.347, 1.604, 9.074], [0.586, 2.57, 6.447], [8.93, 3.887, 11.038], [6.732, 8.081, 6.588], [9.818, 9.81, 10.343], [4.333, 8.11, 10.119], [8.386, 8.539, 22.409], [4.887, 5.816, 22.608], [1.388, 7.291, 23.994], [5.34, 4.123, 18.481], [3.129, 0.895, 24.418], [10.133, -0.546, 22.888], [4.88, 3.287, 22.411], [10.134, 4.703, 22.895], [6.61, 4.525, 20.767], [4.889, 7.29, 23.998], [1.772, 1.598, 19.287], [10.147, 9.63, 20.738], [6.635, -0.548, 22.895], [10.165, 7.139, 20.425], [6.632, 0.892, 24.423], [6.622, 9.657, 20.84], [10.137, 8.586, 24.361], [1.385, 5.816, 22.606], [3.092, 7.174, 20.172], [8.502, 3.249, 20.341], [1.383, 0.567, 22.602], [10.038, 2.031, 20.438], [8.381, 2.039, 23.999], [1.397, 8.239, 20.252], [3.092, 9.734, 20.731], [0.911, 4.19, 18.396], [8.405, 8.391, 20.245], [1.756, 4.326, 15.537], [1.381, 2.038, 23.995], [6.64, 8.586, 24.371], [6.929, 3.601, 16.184], [7.773, 0.7, 14.973], [3.136, 6.146, 24.418], [4.626, 1.41, 19.718], [5.009, 1.889, 15.177], [6.467, 0.315, 19.176], [1.283, 3.253, 20.225], [3.059, 0.969, 15.356], [10.133, 0.891, 24.419], [3.134, 4.703, 22.893], [8.386, 5.817, 22.607], [3.226, 0.352, 18.711], [4.958, 3.39, 16.605], [8.384, 0.569, 22.606], [10.069, 5.851, 18.811], [1.509, 9.555, 18.659], [3.139, 8.588, 24.369], [10.138, 6.144, 24.422], [8.361, 7.023, 18.655], [6.746, 5.758, 18.988], [4.892, 8.537, 22.413], [4.885, 0.565, 22.609], [3.156, 4.018, 20.665], [8.388, 7.29, 23.996], [6.634, 4.702, 22.896], [8.363, 4.527, 18.807], [6.984, 2.039, 20.033], [3.134, -0.547, 22.892], [6.624, 3.334, 24.372], [1.391, 8.538, 22.408], [2.146, 7.029, 15.876], [4.881, 2.04, 23.997], [0.875, 7.289, 18.15], [9.579, 2.926, 15.213], [4.698, 8.283, 20.374], [8.375, 3.289, 22.414], [6.638, 6.142, 24.423], [1.381, 3.287, 22.412], [4.996, 3.236, 20.284], [10.126, 3.334, 24.368], [3.13, 3.338, 24.369], [4.9, 9.487, 18.806], [6.449, 7.183, 20.337], [0.001, 9.479, 16.286], [5.632, 6.784, 17.614], [-0.245, 0.452, 18.921], [8.262, -0.615, 18.866], [9.906, 0.578, 14.768], [2.726, 1.814, 13.602], [5.685, 7.031, 15.795], [7.239, 6.166, 15.306], [-0.3, 4.593, 20.701], [2.179, 9.47, 14.645], [6.143, 0.26, 15.522], [2.783, 5.574, 14.671], [3.07, 9.899, 16.869], [9.725, 2.193, 17.717], [8.344, 4.471, 15.399], [9.22, 10.341, 12.936], [1.853, 6.401, 13.197], [0.363, 3.214, 16.674], [9.701, 5.047, 16.598], [4.225, 7.506, 14.401], [1.545, 8.603, 16.754], [3.538, 2.025, 17.186], [6.184, 0.9, 17.266], [6.256, 8.826, 15.83], [4.478, 5.245, 15.784]]}, "notes_on_the_results": {"known_limit": "Where our DFT code holds a lanthanide's 4f shell in the core, it uses pslibrary's PAW files with an added f projector. That projector was set by agreement with VASP, so a repeat in VASP isn't wholly independent. "}, "run_times": ["melt and quench of 2 cells with the learned potential PET-MAD, 64 runs (170 atoms): 2,599 to 6,915 s each on 4 vCPUs (AMD EPYC, Intel Xeon).", "r²SCAN relaxation in our DFT code, 128 runs (170 atoms): 125 to 1,267 s each on 16 vCPUs (AMD EPYC, Intel Xeon).", "HSE06 single point in our DFT code, 4 runs (170 atoms): 543 to 1,200 s each on 16 vCPUs (AMD EPYC, Intel Xeon)."]}